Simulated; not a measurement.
{"formula": "Li2ScNpCl8", "space_group": "P2/m", "property": "refractive index and optical absorption", "method": {"name": "r²SCAN+rVV10 by independent particles, moved to HSE06's gap, without excitons, local fields, phonons or spin–orbit coupling", "program": "dft", "known_error": "We have no test on magnets, and in our tests on 54 other crystals with direct gaps over 1.2 eV, it missed the refractive index measured below the gap by 3% on average."}, "notes": ["Spin–orbit coupling, which is left out, splits a partly filled f shell, and may change the gap and this spectrum markedly.", "The onsets share the error of HSE06's gap. We have no test on such magnets, and in our tests on four magnetic dioxides of actinides HSE06 missed the measured gap by 0.3 eV on average.", "The remaining notes are on the crystal's structure and ground state.", "A partly filled 5f shell has several states in r²SCAN, and a calculation can end in one that is up to 0.1 eV per atom above the lowest, with another gap and another ranking of the magnetic orders.", "The ground state's moments on neptunium are the spins alone, without the orbital moments that spin–orbit coupling brings. The real moments on neptunium, and their order, may be quite different, or they may vanish.", "r²SCAN puts the filled 5f levels of neptunium too high and the empty ones too low, so the real gap may be much wider than r²SCAN's, as it was by 1.5 to 2 eV in our tests of three dioxides.", "With spin–orbit coupling a gap in r²SCAN+rVV10 is usually too narrow, so it needn't be nearer the real one than the gap without.", "r²SCAN+rVV10 can choose the wrong magnetic order, or give one to a crystal that really has none."], "caution": "Some of these results are doubtful; see the notes after them.", "structure": {"cell": {"a": 5.922, "b": 7.833, "c": 6.178, "beta": 91.76}, "sites": [["Li", "2i", 0, 0.2402, 0], ["Sc", "1g", 0.5, 0, 0.5], ["Np", "1h", 0.5, 0.5, 0.5], ["Cl", "2m", 0.2386, 0, 0.1805], ["Cl", "2n", 0.2208, 0.5, 0.1504], ["Cl", "4o", 0.2653, 0.2286, 0.6672]], "relaxed_in": "r²SCAN+rVV10", "starting_structure": "a calculated one from the Alexandria database"}, "values": {"refractive_index_at_long_wavelengths": 1.82, "electronic_permittivity": 3.3, "refractive_index_at_589_nm": 1.87, "refractive_index_at_589_nm_by_polarisation": {"at 37° from a": 1.79, "at 39° from c": 1.87, "along b": 1.95}, "birefringence_at_long_wavelengths": 0.104, "birefringence_at_589_nm": 0.162, "abbe_number": null, "onset_of_direct_absorption_at_1_per_μm_eV": 2.93, "onset_above_band_gap_eV": 0.24, "onset_of_direct_absorption_at_10_per_μm_eV": 2.97, "direct_absorption_at_589_nm_per_μm": 0, "efficiency_of_an_ideal_solar_cell_0.5_μm_thick_by_direct_absorption_percent": 4.6}, "ground_state": {"method": "r²SCAN+rVV10", "program": "dft", "energy_above_hull_meV_per_atom": 72, "magnetic_order": "ferromagnetic", "kind_of_order_is_decided_in_this_method": false}, "notes_on_the_results": {"notes": ["Every transition is moved up by 1.41 eV, which makes the least direct gap 2.69 eV, as in HSE06. That is also its band gap.", "The transition across r²SCAN+rVV10's least direct gap, at Γ, is forbidden or nearly so: its Kane energy 2|p|²/m is under 0.01 eV. No transition at that point up to 3.0 eV higher has a mean Kane energy of 1 eV.", "Some polarisation reaches 1 per μm at 2.92 eV, and each has done so by 3.24 eV. But they don't all reach it at once until 4.75 eV.", "Up to 10 eV, the mean ε₂, smoothed by 0.1 eV, has peaks of 1.1 at 3.0 eV, 0.72 at 4.9 eV, 2.4 at 6.1 eV and 3.1 at 8.3 eV.", "The mean index rises by 0.0610 from 656 to 486 nm, for an Abbe number of 14.3, which doesn't count, since the crystal absorbs at or near those wavelengths.", "Sunlight (AM1.5G) offers 4.1 mA/cm² above the band gap of 2.69 eV, of which a film 500 nm thick on a mirror, with no reflection at its front, absorbs 2.1. With only the radiative loss of a perfect absorber with that gap, a film's efficiency would be 4.6%. That is as uncertain as the absorption near the edge.", "The shift exceeds the gap that it corrects, so the strength of the absorption near the edge is uncertain. Where that absorption is strong, the index is uncertain too, even at long wavelengths. In a magnet one shift for all transitions is crude, and those within an ion's own shell, which colour many such crystals, are missing. With Np, spin–orbit coupling could lower the edge by anything from almost nothing to about 1.2 eV, and no value from this spectrum is corrected for that. If p, d or f levels of Np form a band edge, spin–orbit coupling mixes them, which can brighten a weak or forbidden transition, though not one that parity forbids, and can shrink the spread between polarisations. r²SCAN+rVV10 misplaces the f levels of Np, so the transitions from or to them are unreliable.", "The remaining notes are on the crystal's structure and ground state.", "The magnetic order is undecided, since the lowest states are too close to rank with confidence.", "The gap depends on the order: in r²SCAN+rVV10 and on the same k-points, another state, with opposed spins and no net moment, has a gap that is 0.16 eV wider."]}, "run_times": {"this_property": ["HSE06 single point with band energies, 2 runs (12 atoms, 36 k-points, bands at 8 k-points, spin-polarised): 5.2 to 7.2 min each on 16 vCPUs (Intel Xeon).", "PBEsol+U single point, 3 runs (12 atoms, 8 k-points, spin-polarised): 4 to 23 s each on 4 vCPUs (AMD EPYC), summing to 39 s.", "PBEsol+U search for the lowest filling of the orbitals (12 atoms, 8 k-points, spin-polarised, light settings): 22 s on 4 vCPUs (AMD EPYC).", "r²SCAN+rVV10 single point with independent-particle optics, 2 runs (12 atoms, 144 k-points, spin-polarised): 77 s (1 k-point for the optics, 36 empty bands) and 13 min (70 empty bands, k·p interpolation between the k-points) on 16 vCPUs (Intel Xeon).", "Together these used 7.2 vCPU-hours."]}}